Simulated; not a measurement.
{"material": "amorphous SiO₂/largely crystalline HfO₂ with an oxide layer of 75% Pb and 25% Sm", "family": "dipole layers between amorphous silica and largely crystalline hafnia", "design": {"dopant": "Pb", "codopant": "Sm", "share": 25}, "added_cations_1e14_per_cm2": {"Pb": 5.44, "Sm": 1.81}, "method": "Learned potentials made this structure. NEP89 quenched the two films, and PET-MAD relaxed them, and then, with every mass set to 25 u, melted the middle of the stack at 5000 K, held it at 3200 K for 4.5 ps, cooled it to 1400 K in 9 ps and then to 100 K, and relaxed it. r²SCAN in our DFT code at 500 eV (PAW, Γ point, dipole correction) then relaxed it for up to 12 steps, towards 0.12 eV/Å. Atoms tagged 0 stayed where the potentials put them, and those tagged 2 moved as one body. The undoped stacks' and crystalline oxides' values were calculated beforehand in our DFT code, with the same PAW files. A threshold shift is the vacuum step of a blank, which is the same stack with a layer of HfO₂, less this stack's. The learned potential is poor for open 4f shells, so it melted Y in place of Sm, and only the DFT relaxation tells the two apart. There Sm is trivalent, with its 4f electrons held in the core, so their levels are left out of the gap.", "check_against_measurements": "This method missed its check: for six elements, differences between mean shifts were 0.32 V off, where 0.25 was allowed and predicting no change gives 0.44. That supports a large change's direction, and not its size. The other quantities are unchecked. No measured shift was compared for Pb. No measured shift was compared for Sm.", "limits": "There is no silicon channel, gate metal or fixed charge, and the layer was put at the interface by hand. The potentials have no explicit long-range electrostatics. PET-MAD's energies favour large dipoles more than r²SCAN's do, so it probably exaggerates differences between layers. The slab's free faces can set its gap. The melt's height is fixed by an assumed volume for each oxide, which the added thickness mostly repeats.", "note": "This is one small glass. Its step scatters from glass to glass by 0.6 to 1.2 V, depending on the layer, so only the mean of many is a prediction. A state's shares are as our DFT code divides it among the atoms, and another division would give other shares.", "caution": "Some of these results are doubtful; see the notes after them.", "zero_of_the_shifts": "The blank only adds HfO₂ to HfO₂, which should shift nothing, yet its vacuum step lies 0.26 ± 0.05 V from that of the stack with no layer, for an unknown cause. So the zero of these shifts is unsure by about that much, and those from the blank were mostly more negative than the measured ones.", "threshold_shift_of_all_cells_V": {"mean": -0.701, "standard_error": 0.072, "cells": 126, "mean_from_the_stack_with_no_layer": -0.436}, "r2SCAN": {"vacuum_step_hafnia_less_silica_eV": -0.96, "slab_gap_eV": 3.152, "highest_filled_state_shares": {"O": 0.71, "Si": 0.0, "Hf": 0.04, "Pb": 0.24, "Sm": 0.02}, "lowest_empty_state_shares": {"O": 0.35, "Si": 0.02, "Hf": 0.02, "Pb": 0.6, "Sm": 0.01}, "threshold_shift_V": -0.658, "largest_force_left_eV_per_angstrom": 0.078, "dopants": {"Pb": {"effective_coordination_number": 3.53, "oxygen_bond_angstrom": 2.34, "share_of_its_oxygens_on_Si": 0.4, "share_of_its_oxygens_on_Hf": 0.6}, "Sm": {"effective_coordination_number": 4.75, "oxygen_bond_angstrom": 2.296, "share_of_its_oxygens_on_Si": 0.5, "share_of_its_oxygens_on_Hf": 0.4}}, "Si_O_Si_bridges": 44, "oxygens_on_one_Si": 8, "O_O_bonds": 0}, "structure_from_the_learned_potentials": {"cell_angstrom": [10.5, 10.5, 29.0], "elements": "O O O O Si O Si O O O O O Si O O Si Si Si O Si Si O O O Si O Si O O Si O O O Si O O O O O Si Si O O Si O O O O O Si Si O O O O O O Si Si O Si O O O Si Si O O Si O O Si O O Hf Hf O O O O O O O O O Hf Hf O Hf O Hf Hf Hf Hf O O Hf O Hf O O O O O O O O Hf Hf O Hf Hf Hf O O O Hf O O O O O O Hf O Hf O O O O O O Hf Hf O O O Hf O O O O Hf Hf Pb O O O Sm Pb O Pb Pb O O O Pb Pb O Sm O", "tags": "10110000110111101011100100001110110111110001000101110100000011100101001011211212112221121211122221221211121222221122222121121111121221211112221211111111111111111", "positions_angstrom": [[3.162, 8.001, 9.991], [8.443, 6.073, 7.548], [7.343, 6.26, 12.062], [5.748, 0.272, 11.952], [9.724, 2.888, 8.03], [2.887, 0.908, 7.734], [4.263, 3.494, 6.702], [10.034, 6.24, 5.538], [0.757, 9.006, 9.869], [0.057, 0.765, 11.359], [4.219, 4.968, 6.035], [9.072, 6.247, 10.164], [3.436, 1.819, 8.997], [5.464, 6.904, 10.139], [2.504, 4.938, 12.968], [7.697, 0.242, 5.559], [1.63, 1.059, 11.387], [8.454, 5.959, 5.915], [6.984, 2.011, 10.712], [3.714, 4.792, 11.91], [5.867, 6.856, 11.736], [3.634, 6.554, 7.897], [2.22, 6.694, 5.732], [3.528, 2.683, 15.105], [1.938, 1.7, 6.648], [7.77, 4.581, 5.325], [6.352, 8.117, 5.819], [4.83, 7.526, 5.674], [7.52, 4.278, 9.296], [6.084, 0.7, 10.393], [8.702, 3.959, 11.523], [3.028, 2.708, 5.946], [8.907, 8.812, 8.71], [8.742, 5.315, 8.894], [8.655, 2.882, 6.842], [9.106, 2.153, 9.349], [7.462, 9.8, 13.993], [4.807, 5.911, 12.479], [2.268, 1.916, 10.13], [8.093, 3.067, 10.256], [7.491, 9.409, 8.202], [9.236, 10.458, 5.116], [0.541, 7.594, 7.633], [2.004, 8.695, 10.838], [6.641, 9.567, 5.087], [3.904, 3.24, 8.294], [10.012, 4.357, 8.664], [6.771, 10.001, 9.559], [6.643, 8.289, 7.402], [3.917, 6.644, 9.529], [8.767, 5.616, 11.635], [2.497, 10.125, 11.412], [7.672, 0.173, 7.193], [9.988, 8.677, 13.39], [0.144, 10.117, 7.4], [0.609, 8.67, 5.232], [5.844, 3.1, 6.531], [0.024, 8.908, 8.481], [0.727, 7.261, 6.033], [7.322, 1.73, 5.007], [0.393, 7.361, 13.113], [4.41, 3.352, 11.929], [3.372, 5.362, 10.374], [1.306, 0.767, 5.475], [0.179, 10.134, 5.77], [6.033, 9.738, 13.219], [0.671, 2.4, 7.448], [1.084, 6.91, 14.522], [3.73, 6.478, 6.299], [7.495, 7.1, 5.273], [4.724, 1.099, 9.657], [7.357, 3.101, 5.913], [7.34, 8.563, 19.688], [10.15, 1.786, 20.281], [7.317, 7.09, 23.565], [1.185, 3.424, 19.861], [10.266, 8.546, 16.425], [8.465, 1.84, 23.993], [9.725, 5.522, 16.638], [8.791, 3.592, 22.18], [7.838, 3.313, 18.899], [9.882, 7.102, 18.545], [3.214, 5.337, 23.99], [0.817, 3.588, 21.987], [0.778, 8.84, 23.945], [1.139, 0.184, 19.879], [9.056, 1.821, 18.251], [8.466, 8.838, 23.993], [6.077, 3.767, 19.742], [6.066, 3.592, 21.98], [3.46, 8.852, 18.328], [3.361, 5.344, 18.338], [0.915, 7.14, 19.942], [7.317, 3.59, 23.566], [3.22, 8.844, 23.989], [6.024, 8.842, 23.934], [4.656, 8.842, 22.46], [10.301, 0.1, 18.199], [9.908, 8.841, 22.471], [3.22, 1.841, 23.989], [10.132, 8.916, 20.32], [3.536, 3.59, 22.172], [5.774, 8.273, 12.558], [10.329, 3.45, 18.271], [2.166, 8.84, 19.966], [3.541, 7.091, 22.18], [2.388, 0.118, 18.117], [4.656, 1.842, 22.459], [7.32, 0.089, 23.566], [0.776, 1.842, 23.948], [9.908, 1.842, 22.472], [2.07, 3.589, 23.57], [6.096, 10.429, 19.82], [8.2, 1.48, 16.5], [8.789, 7.094, 22.175], [6.02, 5.341, 23.937], [2.07, 7.09, 23.57], [6.067, 7.089, 21.978], [0.819, 7.093, 21.986], [5.017, 4.091, 18.103], [3.54, 0.093, 22.173], [2.123, 5.34, 19.973], [2.238, 1.792, 20.225], [2.075, 0.09, 23.571], [1.994, 7.097, 18.207], [5.964, 7.102, 19.834], [2.443, 3.538, 18.19], [7.273, 5.691, 19.29], [5.393, 1.851, 20.132], [0.772, 5.345, 23.938], [4.856, 5.357, 20.358], [8.462, 5.343, 23.989], [4.654, 5.34, 22.462], [0.729, 6.783, 16.61], [6.024, 1.843, 23.933], [4.808, 8.862, 20.315], [10.101, 5.268, 20.306], [9.08, 5.08, 18.564], [7.813, 0.364, 18.941], [8.793, 0.09, 22.18], [0.818, 0.09, 21.99], [6.068, 0.09, 21.98], [8.958, 9.0, 18.493], [9.904, 5.344, 22.465], [3.483, 7.014, 14.825], [5.178, 10.1, 18.02], [9.914, 6.112, 12.659], [1.551, 7.696, 12.032], [6.632, 0.057, 16.264], [8.413, 7.752, 15.057], [4.65, 7.091, 18.27], [1.25, 10.284, 16.205], [9.708, 0.44, 13.338], [2.569, 5.576, 16.326], [5.051, 10.366, 14.357], [2.007, 1.705, 12.827], [3.911, 2.127, 17.356], [1.653, 3.801, 14.65], [7.672, 8.836, 16.884], [4.093, 1.747, 13.284], [2.814, 8.647, 16.35]]}, "structure_after_r2SCAN": {"cell_angstrom": [10.5, 10.5, 29.0], "elements": "O O O O Si O Si O O O O O Si O O Si Si Si O Si Si O O O Si O Si O O Si O O O Si O O O O O Si Si O O Si O O O O O Si Si O O O O O O Si Si O Si O O O Si Si O O Si O O Si O O Hf Hf O O O O O O O O O Hf Hf O Hf O Hf Hf Hf Hf O O Hf O Hf O O O O O O O O Hf Hf O Hf Hf Hf O O O Hf O O O O O O Hf O Hf O O O O O O Hf Hf O O O Hf O O O O Hf Hf Pb O O O Sm Pb O Pb Pb O O O Pb Pb O Sm O", "tags": "10110000110111101011100100001110110111110001000101110100000011100101001011211212112221121211122221221211121222221122222121121111121221211112221211111111111111111", "positions_angstrom": [[3.283, 8.06, 10.015], [8.443, 6.073, 7.548], [7.35, 6.212, 12.04], [5.695, 0.176, 11.872], [9.724, 2.888, 8.03], [2.887, 0.908, 7.734], [4.263, 3.494, 6.702], [10.034, 6.24, 5.538], [0.841, 8.978, 9.816], [-0.107, 0.608, 11.129], [4.219, 4.968, 6.035], [9.02, 6.239, 10.122], [3.395, 1.832, 8.997], [5.479, 6.753, 10.066], [2.511, 4.924, 12.981], [7.697, 0.242, 5.559], [1.414, 1.049, 11.253], [8.454, 5.959, 5.915], [6.953, 1.971, 10.683], [3.638, 4.712, 11.841], [5.852, 6.709, 11.664], [3.634, 6.554, 7.897], [2.22, 6.694, 5.732], [3.245, 2.452, 14.978], [1.938, 1.7, 6.648], [7.77, 4.581, 5.325], [6.352, 8.117, 5.819], [4.83, 7.526, 5.674], [7.497, 4.24, 9.251], [6.034, 0.676, 10.356], [8.678, 3.915, 11.471], [3.028, 2.708, 5.946], [8.909, 8.826, 8.73], [8.717, 5.287, 8.873], [8.655, 2.882, 6.842], [9.086, 2.135, 9.318], [7.327, 9.648, 13.842], [4.865, 5.684, 12.396], [2.151, 1.9, 10.047], [8.055, 3.028, 10.217], [7.491, 9.409, 8.202], [9.236, 10.458, 5.116], [0.541, 7.594, 7.633], [2.066, 8.721, 10.818], [6.641, 9.567, 5.087], [3.904, 3.24, 8.294], [10.012, 4.357, 8.664], [6.726, 9.986, 9.524], [6.643, 8.289, 7.402], [3.907, 6.637, 9.519], [8.757, 5.566, 11.576], [2.441, 10.19, 11.418], [7.672, 0.173, 7.193], [9.88, 8.613, 13.168], [0.144, 10.117, 7.4], [0.609, 8.67, 5.232], [5.844, 3.1, 6.531], [0.024, 8.908, 8.481], [0.727, 7.261, 6.033], [7.322, 1.73, 5.007], [0.35, 7.346, 12.965], [4.192, 3.218, 11.737], [3.262, 5.404, 10.361], [1.306, 0.767, 5.475], [0.179, 10.134, 5.77], [5.898, 9.586, 13.087], [0.671, 2.4, 7.448], [0.995, 6.882, 14.372], [3.73, 6.478, 6.299], [7.495, 7.1, 5.273], [4.662, 1.097, 9.66], [7.357, 3.101, 5.913], [7.028, 8.408, 19.436], [9.803, 1.59, 19.995], [6.958, 6.882, 23.28], [0.858, 3.238, 19.599], [10.015, 8.376, 16.185], [8.106, 1.632, 23.708], [9.489, 5.378, 16.329], [8.432, 3.384, 21.895], [7.532, 3.123, 18.528], [9.597, 6.907, 18.267], [2.856, 5.129, 23.705], [0.458, 3.38, 21.702], [0.419, 8.632, 23.66], [0.814, -0.021, 19.616], [8.798, 1.633, 17.943], [8.107, 8.63, 23.708], [5.803, 3.575, 19.446], [5.706, 3.384, 21.695], [3.148, 8.64, 18.104], [3.092, 5.136, 18.136], [0.592, 6.932, 19.683], [6.958, 3.382, 23.281], [2.862, 8.636, 23.704], [5.665, 8.634, 23.649], [4.298, 8.634, 22.175], [9.987, -0.113, 17.956], [9.549, 8.633, 22.186], [2.861, 1.633, 23.704], [9.788, 8.709, 20.053], [3.177, 3.382, 21.887], [5.638, 8.138, 12.413], [10.047, 3.275, 17.976], [1.83, 8.638, 19.734], [3.182, 6.883, 21.895], [2.076, -0.092, 17.868], [4.297, 1.634, 22.174], [6.961, -0.119, 23.281], [0.417, 1.634, 23.663], [9.549, 1.634, 22.187], [1.711, 3.381, 23.285], [5.79, 10.213, 19.534], [8.148, 1.321, 16.122], [8.43, 6.886, 21.89], [5.661, 5.133, 23.652], [1.711, 6.882, 23.286], [5.708, 6.881, 21.693], [0.46, 6.885, 21.701], [4.743, 3.892, 17.827], [3.181, -0.115, 21.888], [1.799, 5.138, 19.749], [1.897, 1.594, 19.963], [1.716, -0.118, 23.286], [1.728, 6.885, 17.995], [5.669, 6.904, 19.555], [2.159, 3.342, 17.964], [6.98, 5.499, 19.012], [5.119, 1.655, 19.812], [0.413, 5.137, 23.653], [4.532, 5.159, 20.058], [8.103, 5.135, 23.704], [4.295, 5.132, 22.177], [0.517, 6.627, 16.371], [5.665, 1.635, 23.648], [4.48, 8.646, 20.04], [9.755, 5.056, 20.009], [8.78, 4.887, 18.241], [7.413, 0.189, 18.457], [8.434, -0.118, 21.895], [0.46, -0.118, 21.706], [5.709, -0.118, 21.695], [8.663, 8.792, 18.234], [9.545, 5.136, 22.18], [3.361, 6.786, 14.652], [4.843, 9.854, 17.784], [9.954, 6.035, 12.532], [1.593, 7.7, 11.981], [6.426, -0.078, 16.089], [8.222, 7.544, 14.818], [4.376, 6.888, 17.99], [1.005, 10.073, 15.904], [9.5, 0.358, 13.144], [2.334, 5.372, 16.117], [4.856, 10.135, 14.196], [1.632, 1.758, 12.69], [3.608, 1.887, 17.195], [1.434, 3.679, 14.524], [7.394, 8.542, 16.636], [3.808, 1.528, 13.101], [2.522, 8.429, 16.132]]}, "notes_on_the_results": {"known_limit": "Where our DFT code holds a lanthanide's 4f shell in the core, it uses pslibrary's PAW files with an added f projector. That projector was set by agreement with VASP, so a repeat in VASP isn't wholly independent. "}, "run_times": ["melt and quench of 2 cells with the learned potential PET-MAD, 64 runs (161 atoms): 2,015 to 6,331 s each on 4 vCPUs (AMD EPYC, Intel Xeon).", "r²SCAN relaxation in our DFT code, 127 runs (161 atoms): 126 to 974 s each on 16 vCPUs (AMD EPYC, Intel Xeon).", "HSE06 single point in our DFT code, 4 runs (161 atoms): 677 to 1,255 s each on 16 vCPUs (AMD EPYC, Intel Xeon)."]}